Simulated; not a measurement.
{"formula": "NaAg2PO4", "space_group": "I-42m", "property": "band gap", "method": {"name": "HSE06, without phonons or spin–orbit coupling, but for the values that name the coupling", "program": "dft", "known_error": "In our tests on 80 compounds of Cu or Ag, HSE06 missed the measured gap by 0.35 eV on average, and was usually too narrow."}, "notes": ["HSE06's band edges were sought on its k-mesh, at points where the ground state's bands lie at or near their edges, and where its own levels pointed to a narrower gap. So a place that symmetry doesn't fix is usually taken from those bands, and is only rough.", "Coordinates of k are in the reciprocal axes of the conventional cell."], "values": {"band_gap_eV": 1.9, "gap_type": "indirect", "valence_top_at": "zone-boundary point k = (1, 0, 0)", "conduction_bottom_at": "Γ", "least_direct_gap_eV": 3.06, "least_direct_gap_at": "near k = (0, 0, 0.13)", "band_gap_with_spin_orbit_eV": 1.88}, "structure": {"cell": {"a": 5.986, "c": 5.937}, "sites": [["Na", "2a", 0, 0, 0], ["Ag", "4d", 0, 0.5, 0.25], ["P", "2b", 0, 0, 0.5], ["O", "8i", 0.1489, 0.1489, 0.3475]], "relaxed_in": "r²SCAN", "starting_structure": "a calculated one from the Open Quantum Materials Database"}, "ground_state": {"method": "r²SCAN", "program": "dft", "energy_above_hull_meV_per_atom": 32, "band_gap_eV": 0.76, "magnetic_order": "none"}, "notes_on_the_results": {"notes": ["The gap with spin–orbit coupling is HSE06's, less the 0.02 eV that the coupling takes from the gap in r²SCAN on this structure."]}, "run_times": {"this_property": ["HSE06 single point with band energies (8 atoms, 6×6×6 k-mesh, bands at 1 k-point): 29 s on 16 vCPUs (Intel Xeon).", "r²SCAN+SOC single point with band energies (8 atoms, 192 k-points, with a search for the band edges over many further k-points): 23 s on 16 vCPUs (Intel Xeon).", "Together these used 14 vCPU-minutes.", "Of these, the runs added for a study of the band edges with spin–orbit coupling (methods run: r²SCAN+SOC) used 6.1 vCPU-minutes.", "A calculation may also rest on runs that weren't added for it."]}}